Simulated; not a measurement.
{"fragment": "SiBrCl2", "formula": "SiBrCl2", "face": "HfSi(210)", "about": "Part of a network of reactions for the thermal atomic layer deposition of HfSi on itself. The slab was cut from the crystal at rev-vdW-DF2's lattice (a = 6.878, b = 3.778, c = 5.234 Å), and is 6.0 Å thick, with its lowest 42% of atoms held and Si outermost. In rev-vdW-DF2 it had the lowest surface energy of 39 endings of 9 low-index faces that aren't polar, each in its smallest cell, at chemical potentials midway between those of the film's equilibria with its two neighbouring solids. In rev-vdW-DF2's tests of this slab with Cl, CO and an adatom, a finer k-mesh than the energies' moved an energy of adsorption by up to 0.004 eV (0.2%), a wider cell (where the site was the same) by 0.009 eV (0.5%), and more held layers by 0.07 eV (4.1%), where the percentages are of those energies' mean size.", "method": "Plane-wave PAW DFT. rev-vdW-DF2 made the structures and vibrations, from starts that learned potentials proposed, and r²SCAN+rVV10, optB88-vdW and RPBE are single points on those structures. optB88-vdW is close kin to rev-vdW-DF2, so their agreement shows little, and RPBE has no dispersion, so it binds large fragments too weakly. A star marks what is adsorbed. Each fragment is alone in its cell on a clean face, where a film that grows is crowded and rough. Energies are electronic, with no zero-point energy unless they say so. The slab is Hf24Si24, with its lowest 20 atoms held, in a cell of 1.07 nm² by 22.5 Å, with a dipole correction. Its k-mesh is 2×2 shifted for structures and 3×3 for energies, which are extrapolated from a Gaussian smearing of 0.2 eV. Each energy had a search for lower electronic states. rev-vdW-DF2's also tested for a magnet, and the other methods have spin only where it found one. Free molecules and solids were relaxed in rev-vdW-DF2 too, in cells and meshes of their own, and each method has one cutoff for them and the slab. Atoms count as bonded within 1.22 times the sum of their covalent radii plus 0.1 Å, and hollows of different stacking aren't told apart. Wavenumbers are with the slab held still, so by the reduced mass the stretch of a bond to one of its atoms is too low, by up to about half where that atom is much the lighter.", "search": "The learned potential PET-MAD relaxed 112 starts, which were made by docking it at random sites. It then tried 64 changes to the lowest. Another learned potential relaxed 144 more starts. DFT relaxed 4 of the proposed structures.", "known_errors": ["Against 9 binding energies of H, O and small molecules on Ru, Rh and Ir, derived from measurements, the mean absolute error was 0.33 eV (29% of the mean size) in rev-vdW-DF2, 0.49 (43%) in r²SCAN+rVV10, 0.33 (29%) in optB88-vdW and 0.29 (25%) in RPBE. In rev-vdW-DF2, all of them were too strong. RPBE's error is mostly that of NH₃ and two alkanes, which it binds too weakly or not at all. In rev-vdW-DF2, 7 differences between them of over 0.2 eV (0.61 on average) were 25% off, and 100% had the right sign. So rev-vdW-DF2 missed our pass mark (0.2 eV and 25%, with differences under 50% off and 85% right in sign). Trends between faces are barely tested. No measured case had a halogen, a precursor or a large ligand, or was on Mo or a compound.", "A random 75 early fragments were searched again, about three times as hard and from another seed. In rev-vdW-DF2 that found a state over 0.1 eV lower (3% of a mean formation energy) in 6 of them, by at most 0.8 eV. The larger ones among them had had about 50 to 65 starts on PET-MAD, where later ones have 112."], "first_starts_that_became_something_else_on_PET-MAD": {"SiBrCl* + Cl*": 13, "SiCl2* + Br*": 13, "SiCl* + Br* + Cl*": 4}, "formation_energy_eV": {"reaction": "2 HCl(g) + SiH4(g) + HBr(g) → SiBrCl2* + 3.5 H2(g)", "rev-vdW-DF2": -4.39, "r²SCAN+rVV10": -4.41, "optB88-vdW": -4.49, "RPBE": -3.05, "range": "1.44 eV, 35% of their mean size (0.10 eV without RPBE)", "signs": "agree"}, "in_rev-vdW-DF2": {"bonded": "Cl to 1 Hf; Si to 1 Hf; Br to 1 Hf", "bonds_to_the_slab_Å": {"Cl1–Hf(s)": [2.62], "Si2–Hf(s)": [2.62], "Br4–Hf(s)": [2.81]}, "own_bonds_Å": {"Cl1–Si2": 2.31, "Si2–Cl3": 2.09, "Si2–Br4": 2.5}, "bader_charge_e": -0.81, "bader_charges_e": {"Cl1": -0.7, "Si2": 1.19, "Cl3": -0.73, "Br4": -0.57}, "work_function_eV": {"clean": 4.4, "with_it": 4.91}, "d_band_centre_of_the_bonded_atoms_when_clean_eV": 1.4, "largest_move_of_a_slab_atom_Å": 0.19, "wavenumbers_cm-1": "47 55 57 90 111 123 132 174 190 241 310 490", "poses_and_their_eV_above_it_on_the_structures_mesh": [["Cl to 1 Hf; Si to 1 Hf; Br to 1 Hf", 0.0], ["Si to 1 Hf; Cl to 1 Hf; Br to 1 Hf", 0.01], ["Cl to 1 Hf (×2); Si to 1 Hf", 0.08]], "structure_Å": "Cl1 0.00 0.00 2.23; Si2 2.12 -0.72 1.69; Cl3 3.10 0.01 3.39; Br4 1.77 -3.09 2.42; Hf(s) -0.30 0.78 -0.26; Hf(s) 2.70 -0.55 -0.86; Hf(s) 2.06 -3.82 -0.27"}, "doubts": ["Some of these results are doubtful; see the notes after them."], "notes_on_the_results": {"doubts": ["In DFT 1 of its 4 starts didn't stay whole, and the lowest of those became SiCl2* + Br*, so this minimum may be a high and short-lived one, whose energy is no guide to how strongly the face binds it."]}, "run_times": ["a search for a fragment's poses with the learned potential PET-MAD (52 atoms): 254 s on 16 vCPUs (AMD EPYC).", "relaxations with a learned potential, and not DFT (52 atoms): 17 s on one shared H100.", "rev-vdW-DF2 relaxation of a slab, 5 runs (48 to 52 atoms): 46 to 434 s each on 16 vCPUs (AMD EPYC, Intel Xeon).", "rev-vdW-DF2 single point on a slab, with a search for lower electronic states, 4 runs (48 to 52 atoms): 25 to 384 s each on 16 vCPUs (Intel Xeon).", "r²SCAN+rVV10 single point on a slab, with a search for lower electronic states, 2 runs (48 to 52 atoms): 90 to 118 s each on 16 vCPUs (AMD EPYC, Intel Xeon).", "optB88-vdW single point on a slab, with a search for lower electronic states, 2 runs (48 to 52 atoms): 50 to 133 s each on 16 vCPUs (AMD EPYC, Intel Xeon).", "RPBE single point on a slab, with a search for lower electronic states, 2 runs (48 to 52 atoms): 24 to 29 s each on 16 vCPUs (AMD EPYC).", "rev-vdW-DF2 force constants of an adsorbate by finite differences in the DFT code (52 atoms): 446 s on 16 vCPUs (Intel Xeon)."]}